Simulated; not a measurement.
{"formula": "ScFeGa", "space_group": "Imma", "property": "orbital make-up of the electronic states", "method": {"name": "r²SCAN, with Löwdin's projections of the states", "program": "our DFT code", "known_error": "In our tests on 61 crystals, our DFT code and VASP agreed within 0.05 eV on a centre and 1 point on a share nine times in ten, but another choice of orbitals often changes a share by 10 to 60% of itself, and typically moves a centre by 0.1 eV, or by 0.3 for an early metal's d and 0.7 for a metal's p."}, "notes": ["Our DFT code projects the states on free atoms' orbitals, made orthogonal by Löwdin's method, and our own script averages over energy, so counts and shares are approximate.", "A shell's centre is the mean energy of the middle 80% of its filled states, over all its element's atoms, and its marks are the means around their 10% and 90% points. Its count includes its share of the bonds, so a formally empty shell has one too.", "Energies are from the Fermi level, and states are counted down to −12 eV, or −17 for Sc 3d, Ga 4s and Ga 4p. A shell may have gaps between its marks, so its centre is a mean and needn't be a level. Weight in a distant band can pull a mark far out, and the centre too.", "Densities of states are of both spins, and are converged to about 5%, except beside narrow peaks and in dips. Those at the Fermi level are averaged over about 0.1 eV, so beside a steep edge they take in its tail.", "The rest of the states lies in shells that aren't named, such as most elements' outer s, or in no orbital, as between the atoms. Most metals' empty p shells aren't projected on, so their neighbours' counts and shares take in part of that weight.", "The d shell of Sc is wide enough to take in part of the neighbours' states, so its weight in the filled states and at the Fermi level can be too high.", "The remaining notes are on the crystal's structure and ground state.", "r²SCAN puts the magnetic metals Cr, Fe and Co too low in energy beside many of their compounds, so one that has been made can seem unstable, most of all where that element is among its competing phases.", "r²SCAN can give a metal moments that are too large, or that the real one lacks, and can choose the wrong order."], "values": {"filled_shells": {"Sc 3d": {"electrons_per_atom": 1.9, "centre_eV": -1.71, "lower_mark_eV": -5.0, "upper_mark_eV": -0.3}, "Fe 3d": {"electrons_per_atom": 6.8, "centre_eV": -2.39, "lower_mark_eV": -3.9, "upper_mark_eV": -0.7}, "Ga 4s": {"electrons_per_atom": 1.1, "centre_eV": -7.13, "lower_mark_eV": -9.3, "upper_mark_eV": -2.9}, "Ga 4p": {"electrons_per_atom": 2.7, "centre_eV": -3.13, "lower_mark_eV": -6.8, "upper_mark_eV": -0.9}}, "states_at_the_fermi_level_per_eV_per_atom": 0.61, "mean_states_per_eV_per_atom_in_ranges_from_the_fermi_level": {"−1.5 to 0 eV": 0.84, "−0.3 to 0 eV": 0.54, "0 to 0.3 eV": 0.71, "0 to 1.5 eV": 0.79}, "shares_at_the_fermi_level_percent": {"Sc 3d": 42, "Fe 3d": 35, "Ga 4p": 12, "Ga 4s": 1, "the rest": 10}, "states_at_the_fermi_level_per_eV_per_atom_of_its_element": {"Sc 3d": 0.78, "Fe 3d": 0.64, "Ga 4s": 0.02, "Ga 4p": 0.23}}, "structure": {"cell": {"a": 5.059, "b": 5.204, "c": 7.193}, "sites": [["Sc", "4e", 0, 0.25, 0.6164], ["Fe", "4c", 0.25, 0.25, 0.25], ["Ga", "4a", 0, 0, 0]], "relaxed_in": "r²SCAN", "starting_structure": "a calculated one from the Alexandria database"}, "ground_state": {"method": "r²SCAN", "program": "our DFT code", "energy_above_hull_meV_per_atom": 35, "magnetic_order": "ferromagnetic"}, "notes_on_the_results": {"notes": ["Within 1.5 eV of the Fermi level the density of states, per eV and atom and averaged over about 0.1 eV, is highest (1.15) at +1.20 eV. Within 1.5 eV of the Fermi level it is lowest (0.49) at −0.15 eV."]}, "run_times": {"this_property": ["Our DFT code, r²SCAN single point with density of states (6 atoms, 10×10×10 k-mesh, 18×18×18 k-mesh for the density of states, spin-polarised): 53 s on 16 vCPUs (AMD EPYC)."]}}